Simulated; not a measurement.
{"formula": "Hf2Co3Zn", "space_group": "R-3m", "property": "electric field gradients and quadrupole couplings", "method": {"name": "r²SCAN", "program": "dft", "known_error": "In our tests on 74 crystals, none a known magnet or with a U, 83 quadrupole couplings lay typically 10% from the measured ones, but small ones can be far off, and in four salts with nearly degenerate d orbitals Fe's Mössbauer splittings were mostly 1.6 to 3 times too large."}, "notes": ["The gradients are for atoms at rest. Vzz is the tensor's principal value of largest size. A coupling is the size of eQVzz/h, for the isotope's tabulated quadrupole moment Q (Stone, IAEA, INDC(NDS)-0833, 2021).", "Spin–orbit coupling is left out, which can move the gradients at and beside Hf. In our tests it moved some heavy elements' by next to nothing, and Bi's in Bi₂Se₃ by over half.", "The gradients are those of the magnetic state, whose order, uneven filling of the orbitals or slight distortion can give a site a gradient or an asymmetry that the structure's symmetry forbids. Where it makes a site's atoms differ, the largest is given. An NQR line leaves out the hyperfine field of that order, which would split it.", "The remaining notes are on the crystal's structure and ground state.", "r²SCAN puts the magnetic metals Cr, Fe and Co too low in energy beside many of their compounds, so one that has been made can seem unstable, most of all where that element is among its competing phases.", "r²SCAN can give a metal moments that are too large, or that the real one lacks, and can choose the wrong order."], "caution": "Some of these results are doubtful; see the notes after them.", "values": {"sites": {"Hf": {"Vzz_1e21_V_per_m2": -1.75, "asymmetry": 0.0, "isotope": "177Hf", "quadrupole_coupling_size_MHz": 143, "highest_NQR_line_MHz": 30.6}, "Co": {"Vzz_1e21_V_per_m2": 2.82, "asymmetry": 0.23, "Vzz_axis": "at 82° to its shortest bond (to Co)", "isotope": "59Co", "quadrupole_coupling_size_MHz": 28.7, "highest_NQR_line_MHz": 6.11}, "Zn": {"Vzz_1e21_V_per_m2": -2.73, "asymmetry": 0.0, "isotope": "67Zn", "quadrupole_coupling_size_MHz": 8.05, "highest_NQR_line_MHz": 2.42}}}, "structure": {"cell": {"a": 4.881, "c": 12.491}, "sites": [["Hf", "6c", 0, 0, 0.3824], ["Co", "9d", 0.5, 0, 0.5], ["Zn", "3a", 0, 0, 0]], "relaxed_in": "r²SCAN", "starting_structure": "a calculated one from the Alexandria database"}, "ground_state": {"method": "r²SCAN", "program": "dft", "energy_above_hull_meV_per_atom": 63, "magnetic_order": "ferromagnetic", "kind_of_order_is_decided_in_this_method": false}, "notes_on_the_results": {"notes": ["By Löwdin's projections, Co's d orbitals hold 7.77 electrons, and dxy + dx²−y² − (dxz + dyz)/2 − dz² is 0.00, with z along the axis of Vzz. These counts move charge from anions to cations, so they compare only between sites with like neighbours, and to about 0.03 electron. A positive imbalance makes Vzz more positive, but uneven p orbitals, which aren't counted, often outweigh it.", "At Hf and Zn, a coarser mesh of k-points may change the gradient by up to a quarter, or by 0.04 × 10²¹ V/m² where it is small.", "The remaining notes are on the crystal's structure and ground state.", "The magnetic order is undecided, since the lowest states are too close to rank with confidence."]}, "run_times": {"this_property": ["r²SCAN single point with electric field gradients, 2 runs (6 atoms, spin-polarised): 34 s (13×13×13 k-mesh) and 70 s (17×17×17 k-mesh) on 16 vCPUs (AMD EPYC).", "r²SCAN single point (6 atoms, 1,024 k-points, spin-polarised): 73 s on 4 vCPUs (AMD EPYC).", "Together these used 33 vCPU-minutes."]}}